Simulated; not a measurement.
{"formula": "SmAlO3", "space_group": "Pnma", "property": "the elastic constants, and the bulk, shear and Young's moduli", "method": {"name": "small strains, starting from the crystal as relaxed in LDA", "program": "our DFT code", "run_in": "LDA", "as_run": ["Our DFT code strained the relaxed crystal, in LDA."], "in_general": "The cell is strained slightly along each independent direction, its atoms are relaxed, and the elastic constants are read from the stresses, in the ground state's own method and magnetic order. The moduli are Hill's means for a dense polycrystal at 0 K. They say how a perfect crystal gives at first, and nothing of when it yields or breaks. Our DFT code, VASP or ABINIT gives the forces and stresses, and our own scripts fit the constants to them. Outside our DFT code they also relax the atoms, and they correct VASP's stress for its cutoff.", "caveats": ["Our PAW files hold the 4f electrons of Sm in the core, as those of a trivalent ion, so its 4f moments and levels are left out unless a method treats that shell by name."]}, "notes": ["Our DFT code strained the relaxed crystal, in LDA."], "values": {"bulk_modulus_in_GPa": 206, "shear_modulus_in_GPa": 123, "Young's_modulus_in_GPa": 308}, "structure": {"cell": {"a": 5.23, "b": 7.382, "c": 5.227}, "sites": [["Sm", "4c", 0.0303, 0.25, 0.4924], ["Al", "4a", 0, 0, 0], ["O", "4c", 0.4897, 0.25, 0.5689], ["O", "8d", 0.2227, 0.537, 0.7235]], "relaxed_in": "LDA", "starting_structure": "a measured one from the Crystallography Open Database"}, "notes_on_the_results": {"notes": ["Elastic constants in GPa (atoms relaxed under strains of about 1%, x along a and y in the plane of a and b): C₁₁ = 312, C₁₂ = 108, C₁₃ = 132, C₂₂ = 351, C₂₃ = 163, C₃₃ = 411, C₄₄ = 148, C₅₅ = 107, C₆₆ = 145.", "A polycrystal, by Hill's mean: bulk modulus 206 GPa, shear modulus 123 GPa, Young's modulus 308 GPa, Poisson's ratio 0.25."]}, "run_times": {"this_calculation": ["Our DFT code, LDA relaxation in a fixed cell for the elastic constants, 6 runs (20 atoms, 96 k-points, 5 steps): 8 to 17 s each on 16 vCPUs (AMD EPYC), summing to 69 s.", "Our DFT code, LDA relaxation in a fixed cell for the elastic constants (20 atoms, 96 k-points, 1 step): 5 s on 4 vCPUs (AMD EPYC).", "Together these used 19 vCPU-minutes."]}}